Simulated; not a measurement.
{"formula": "Sr3InN3", "space_group": "P6_3/m", "property": "large polarons", "method": {"name": "r²SCAN, by Fröhlich's model and Feynman's solution of it, from the band masses, the Born charges and the vibrations at Γ", "program": "dft", "known_error": "In our tests on six simple semiconductors and halides, the electrons' coupling lay within 20% of the value that follows from measurements in five (listed by Devreese, arXiv:cond-mat/0004497) and was half of it in CuCl (whose measured phonon we took from memory), and holes, edges of d or f bands and compounds of Pb, Bi or Po weren't tested."}, "notes": ["Spin–orbit coupling is left out. Where an edge is made of the levels of In, other than s levels, it can change that carrier's mass severalfold, and the other values change with the mass.", "Masses are in electron masses, at the polar phonons' energy from each band edge, and α is the Fröhlich coupling. The model leaves out short-range forces, which can trap a carrier whatever its α."], "caution": "Some of these results are doubtful; see the notes after them.", "structure": {"cell": {"a": 7.791, "c": 5.442}, "sites": [["Sr", "6h", 0.3489, 0.0692, 0.25], ["In", "2c", "1/3", "2/3", 0.25], ["N", "6h", 0.0769, 0.6949, 0.25]], "relaxed_in": "r²SCAN", "starting_structure": "a calculated one from the Alexandria database"}, "values": {"electron_frohlich_coupling": 0.72, "electron_polaron_binding_meV": 35, "electron_polaron_mass_m_e": 0.26, "hole_frohlich_coupling": null, "hole_polaron_binding_meV": null, "hole_polaron_mass_m_e": null, "mean_longitudinal_polar_phonon_meV": 48}, "ground_state": {"method": "r²SCAN", "program": "dft", "energy_above_hull_meV_per_atom": 71, "magnetic_order": "none"}, "notes_on_the_results": {"notes": ["ε∞ is 6.70 and ε₀ is 16.0, and 1/ε∞ − 1/ε₀, as a mean over directions, is 0.0885. The longitudinal polar modes that screen most lie between 46 and 70 meV.", "Electrons, at Γ: the conductivity mass is 0.23, and α uses ⟨√m⟩² = 0.22. Summed over the polar modes, α is 0.72, and with a mean phonon of 48 meV the length √(ħ/2mω) is 18.8 Å. The polaron is bound by 34.9 meV, and its mass is 0.26.", "Holes, at M: the conductivity mass is 1.3, and α uses ⟨√m⟩² = 2.1. Summed over the polar modes, α is 2.05, and with a mean phonon of 49 meV the length √(ħ/2mω) is 6.0 Å. The polaron is bound by 103 meV, and its mass is 2.9. With the band's anisotropy, the coupling adds to the polaron's mass, to first order, as α = 3.74 would in a round band. By direction and band, the masses run from about 0.47 to 39 or more, so one mass stands for them only roughly. The band is no ellipsoid, and by a rough estimate its warping could change the polaron's mass by over a fifth. None of these numbers for the holes counts as a value, since in some directions their band turns back short of the energy at which its mass is fitted, so that the fitted masses jump from one direction to the next.", "Each band within 0.12 eV of an edge is calculated out to 0.4 Å⁻¹ from it, and interpolated smoothly between the calculated directions. The conductivity mass is from the carriers' mean squared speed in those bands, by Boltzmann's weights. Their kT is set to two fifths of the phonons' energy, so that a parabolic band's current would be carried at that energy.", "For the coupling and the range of masses, a band is taken as a parabola in each direction, which understates α and the polaron's mass where it flattens further out. Where it doesn't reach the phonons' energy, the parabola is fitted where it comes nearest to that, and is rough. In the coupling, a split-off band counts by its Boltzmann factor at 300 K, or is left out if it's over 0.04 eV away and flat in some direction. A polaron's mass is the conductivity mass times the factor that Feynman's whole solution gives for the ellipsoid that best fits its band.", "With so narrow a calculated gap, ε∞ and a light band's mass can be far off, and the polarons' values with them.", "The remaining notes are on the crystal's structure and ground state.", "At its size, the gap in r²SCAN is typically 20 to 40% too narrow, by our tests, and can be under half the real one."]}, "run_times": {"this_property": ["r²SCAN DFPT Γ-point phonons, permittivity and Born charges with their ground state (14 atoms, 175 k-points, further k-points of its own for the field's response): 2.4 min on 16 vCPUs (Intel Xeon).", "r²SCAN single point with band energies, 2 runs (14 atoms, 96 k-points): 12 s (bands at 49 k-points) and 12 s (bands at 91 k-points) on 16 vCPUs (Intel Xeon).", "Together these used 45 vCPU-minutes."]}}